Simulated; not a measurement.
{"formula": "Ca(SCN)2·4H2O", "space_group": "P3_221", "property": "electronic permittivity and Born charges", "method": {"name": "HSE06 perturbation theory, with the ions held, on the structure from r²SCAN+rVV10", "program": "dft", "known_error": "In our tests of HSE06 on 19 crystals without moments, the electronic permittivity was typically 2% from the measured one, and at worst 35% too low, but no tested crystal was molecular or hydrogen-bonded."}, "notes": ["The indices and the reflectance, at normal incidence, hold well below the gap and above the vibrations, and the polarisability is by Clausius and Mossotti's relation. A single permittivity is a mean over directions, and the single index and the reflectance follow from the mean electronic permittivity. The principal indices are listed lowest first, and the birefringence is their spread.", "Tensors have x along a and y in the plane of a and b, and a Born tensor is that of the atom at its site's listed position, with a row for each direction of the field. An element's sites are numbered in the structure's order.", "The structure's stability wasn't tested in HSE06.", "The remaining notes are on the crystal's structure and ground state.", "The gap in r²SCAN+rVV10 is typically 20 to 30% too narrow, by our tests."], "values": {"electronic_permittivity": 2.62, "refractive_index": 1.62, "principal_refractive_indices": [1.613, 1.62, 1.62], "birefringence": 0.007, "reflectance_below_the_gap": 0.056, "electronic_polarisability_Å3_per_formula_unit": 18.5, "electronic_permittivity_tensor": [[2.62, 0, 0], [0, 2.62, 0], [0, 0, 2.6]], "born_charges_e": [{"site": "Ca", "mean": 2.68, "tensor": [[2.9, 0, 0], [0, 2.75, -0.05], [0, -0.19, 2.38]]}, {"site": "C", "mean": 0.74, "tensor": [[1.2, -0.51, 1.0], [-0.5, 0.13, -0.38], [1.17, -0.48, 0.88]]}, {"site": "O1", "mean": -1.17, "tensor": [[-1.39, -0.1, -0.12], [0.1, -1.11, 0.09], [0.04, 0.06, -1.02]]}, {"site": "O2", "mean": -1.14, "tensor": [[-1.21, -0.1, 0.2], [-0.05, -1.04, -0.01], [0.35, 0.17, -1.17]]}, {"site": "N", "mean": -1.14, "tensor": [[-1.5, 0.45, -0.63], [0.46, -0.78, 0.29], [-0.82, 0.41, -1.14]]}, {"site": "H1", "mean": 0.54, "tensor": [[0.39, 0.2, -0.04], [0.32, 0.64, -0.28], [-0.15, -0.36, 0.59]]}, {"site": "H2", "mean": 0.55, "tensor": [[0.88, -0.03, 0.03], [0.05, 0.34, -0.03], [-0.03, -0.05, 0.41]]}, {"site": "H3", "mean": 0.54, "tensor": [[0.39, 0.27, -0.17], [0.23, 0.51, -0.19], [-0.24, -0.39, 0.71]]}, {"site": "H4", "mean": 0.59, "tensor": [[1.03, -0.14, 0.09], [-0.32, 0.41, -0.06], [-0.05, -0.02, 0.34]]}, {"site": "S", "mean": -0.83, "tensor": [[-0.93, -0.14, 0.29], [-0.16, -0.77, 0.15], [0.29, 0.17, -0.8]]}]}, "structure": {"cell": {"a": 7.843, "c": 12.481}, "sites": [["Ca", "3a", 0.0017, 0, "2/3"], ["C", "6c", 0.2216, 0.7418, 0.782], ["O", "6c", 0.0154, 0.8167, 0.493], ["O", "6c", 0.0203, 0.3152, 0.6772], ["N", "6c", 0.1358, 0.7986, 0.7303], ["H", "6c", 0.0785, 0.423, 0.9622], ["H", "6c", 0.1002, 0.7917, 0.1552], ["H", "6c", 0.1159, 0.4331, 0.639], ["H", "6c", 0.1244, 0.7898, 0.4965], ["S", "6c", 0.3249, 0.66, 0.1915]], "relaxed_in": "r²SCAN+rVV10", "starting_structure": "a measured one from the Crystallography Open Database"}, "ground_state": {"method": "r²SCAN+rVV10", "program": "dft", "energy_above_hull_meV_per_atom": 120, "magnetic_order": "none"}, "run_times": {"this_property": ["HSE06 single point (57 atoms, 9 k-points): 29 s on 16 vCPUs (Intel Xeon).", "HSE06 DFPT permittivity and Born charges with their ground state (57 atoms, 9 k-points, further k-points of its own for the field's response): 55 s on 32 vCPUs (AMD EPYC).", "Together these used 37 vCPU-minutes."]}}